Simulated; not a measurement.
{"material": "amorphous Ti₁O₁.₇₁N₀.₁₉ on InGaAs₂", "family": "amorphous insulators on silicon, germanium and other cubic channels", "design": {"channel": "InGaAs2", "host": "Ti", "guest": null, "share": 0.5, "nitrogen": 0.1}, "what": "one periodic stack of amorphous Ti₁O₁.₇₁N₀.₁₉ and InGaAs₂(001), with two interfaces", "formula": "Ga24In24Ti50As40N10O97", "method": "A stack is periodic, with two abrupt interfaces on InGaAs₂(001), and has no native oxide, interlayer, hydrogen or fixed charge. Both of the channel's faces end in Ga and In. The insulator has just enough extra anions to take the electrons of the faces' cut bonds. The channel is an unstrained, ordered cell of eight atoms, and not a random alloy. The insulator was melted and quenched between the faces by the learned potential PET-MAD, with every mass set to 25 u, under restraints that keep the channel whole, its back bonds free of anions, the anions apart and the film unpolarised. Then r²SCAN relaxed it for up to about eight steps at one k-point, with the channel's inner planes held, and lined up the two sides by the potentials at their atoms. The insulator's edges are medians over 6 cells of the glass alone, which PET-MAD quenched and r²SCAN relaxed. They are from PBE0 with 1/ε∞ of exact exchange, in one snapshot of PET-MAD's zero-point and 300 K vibrations. The channel's edges are HSE06's at r²SCAN's lattice, with the valence edge raised as spin–orbit coupling raises r²SCAN's. The code is our DFT code, but for the channel's lattice and spin–orbit shift and the glass's ε∞, which are VASP's.", "check_against_measurements": {"summary": "This method failed its check, against internal photoemission from one group on 12 channels and photoemission from seven groups on silicon. Between channels, a change in the insulator's conduction edge over the channel's valence edge was 0.68 eV off (root mean square), where 0.5 was allowed and predicting no change gives 0.70. A change of insulator was 0.69 eV off for electrons, against 0.64, and 0.87 for holes, against 0.92. Without silica, both were about twice as far off as predicting no change. Against internal photoemission, the conduction edges of insulators other than silica lay 0.5 eV too low on silicon, on average, and 0.5 eV too high on germanium. Barriers for holes were 0.7 eV too high on average, and Al₂O₃'s and HfO₂'s on silicon 0.9 to 2.3 eV too high. Nine of the alloy channels weren't compared, SiGe among them. The channel's gap, which the barrier for electrons subtracts, is unchecked, as are the density, the permittivity and the bonds.", "properties": {}}, "caveats": ["The potential feels no long-range field, and it sets where the ions near the interface end up, and so the interface's dipole. Melting eight pairs again in r²SCAN moved their mean barriers by up to 0.7 eV, and the standard errors leave that out.", "A stack has a gap if r²SCAN gives it over 0.3 eV at its one k-point. The others are averaged in, and the mean is unsound if they are the majority.", "By our own rule, a cell is partly crystallised if its cations' strongest Bragg peak is over half a perfect crystal's. Glassy ones have 0.15 to 0.4 of it, and some lie between.", "The hybrid's gaps of these glasses can miss those of real films by about 2 eV either way. Silica's is 9.9 eV against a measured 8.9 (Afanas'ev and Stesmans, 2000)."], "this_stack": {"electron_barrier_ev": 1.276, "hole_barrier_ev": 2.113, "r2scan_gap_at_one_k_point_ev": 1.369}, "mean_of_all_stacks": {"electron_barrier_ev": 1.251, "hole_barrier_ev": 2.14, "percent_with_a_gap": 100.0}, "partly_crystallised": false, "strongest_bragg_peak_of_the_cations": 0.195, "mean_atom_of_the_channel_faces": {"bonds_to_insulator_anions": 2.125, "bonds_to_insulator_cations": 0.312, "bonds_along_the_face": 0.0, "share_with_under_four_bonds": 0.0}, "largest_force_left_ev_angstrom": 0.115, "quench_ps": 14.4, "structure_from_learned_potential": {"lattice_angstrom": [[11.782, 0.0, 0.0], [0.0, 11.782, 0.0], [0.0, 0.0, 31.413]], "sites_fractional": [["Ga", 0.0277, 0.0058, 0.4544], ["In", 0.2168, 0.2334, 0.4732], ["Ga", 0.0076, 0.5407, 0.4684], ["In", 0.2253, 0.7291, 0.4686], ["Ga", 0.5342, 0.0238, 0.4734], ["In", 0.7862, 0.2235, 0.4784], ["Ga", 0.5093, 0.4923, 0.4589], ["In", 0.7226, 0.7097, 0.4673], ["As", 0.1158, 0.3861, 0.4254], ["As", 0.3863, 0.1291, 0.4296], ["As", 0.1298, 0.8672, 0.4137], ["As", 0.3862, 0.6304, 0.4223], ["As", 0.632, 0.3553, 0.4238], ["As", 0.8942, 0.1278, 0.4169], ["As", 0.6195, 0.8755, 0.4251], ["As", 0.8773, 0.6245, 0.4168], ["Ga", 0.0069, 0.2623, 0.3745], ["In", 0.2621, 0.0084, 0.3749], ["Ga", 0.998, 0.7504, 0.3729], ["In", 0.2539, 0.501, 0.3757], ["Ga", 0.5022, 0.2492, 0.3774], ["In", 0.7499, 0.998, 0.3747], ["Ga", 0.499, 0.7556, 0.3757], ["In", 0.7437, 0.4912, 0.374], ["As", 0.1151, 0.125, 0.3282], ["As", 0.385, 0.375, 0.3282], ["As", 0.1151, 0.625, 0.3282], ["As", 0.385, 0.875, 0.3282], ["As", 0.6151, 0.125, 0.3282], ["As", 0.885, 0.375, 0.3282], ["As", 0.6151, 0.625, 0.3282], ["As", 0.885, 0.875, 0.3282], ["Ga", 0.0, 0.0, 0.2813], ["In", 0.25, 0.25, 0.2813], ["Ga", 0.0, 0.5, 0.2813], ["In", 0.25, 0.75, 0.2813], ["Ga", 0.5, 0.0, 0.2813], ["In", 0.75, 0.25, 0.2813], ["Ga", 0.5, 0.5, 0.2813], ["In", 0.75, 0.75, 0.2813], ["As", 0.1151, 0.375, 0.2344], ["As", 0.385, 0.125, 0.2344], ["As", 0.1151, 0.875, 0.2344], ["As", 0.385, 0.625, 0.2344], ["As", 0.6151, 0.375, 0.2344], ["As", 0.885, 0.125, 0.2344], ["As", 0.6151, 0.875, 0.2344], ["As", 0.885, 0.625, 0.2344], ["Ga", 0.0, 0.25, 0.1875], ["In", 0.25, 0.0, 0.1875], ["Ga", 0.0, 0.75, 0.1875], ["In", 0.25, 0.5, 0.1875], ["Ga", 0.5, 0.25, 0.1875], ["In", 0.75, 0.0, 0.1875], ["Ga", 0.5, 0.75, 0.1875], ["In", 0.75, 0.5, 0.1875], ["As", 0.1151, 0.125, 0.1406], ["As", 0.385, 0.375, 0.1406], ["As", 0.1151, 0.625, 0.1406], ["As", 0.385, 0.875, 0.1406], ["As", 0.6151, 0.125, 0.1406], ["As", 0.885, 0.375, 0.1406], ["As", 0.6151, 0.625, 0.1406], ["As", 0.885, 0.875, 0.1406], ["Ga", 0.9975, 0.9975, 0.0951], ["In", 0.244, 0.2544, 0.0912], ["Ga", 0.9939, 0.5019, 0.0944], ["In", 0.2504, 0.7526, 0.0922], ["Ga", 0.4907, 0.0057, 0.093], ["In", 0.7498, 0.2509, 0.0941], ["Ga", 0.4956, 0.5065, 0.0934], ["In", 0.7395, 0.7603, 0.0929], ["As", 0.0943, 0.3713, 0.0449], ["As", 0.3718, 0.123, 0.0424], ["As", 0.1062, 0.8737, 0.047], ["As", 0.3827, 0.6312, 0.0413], ["As", 0.6128, 0.3805, 0.0498], ["As", 0.8737, 0.1099, 0.0492], ["As", 0.5907, 0.8763, 0.0435], ["As", 0.8757, 0.6292, 0.0492], ["Ga", 0.9822, 0.2267, 0.0001], ["In", 0.214, 0.0082, 0.9956], ["Ga", 0.0024, 0.7334, 0.0016], ["In", 0.2137, 0.5237, 0.0062], ["Ga", 0.5026, 0.2521, 0.0042], ["In", 0.7119, 0.0172, 0.0009], ["Ga", 0.453, 0.7872, 0.9896], ["In", 0.7335, 0.5163, 0.0025], ["O", 0.9437, 0.4332, 0.5049], ["O", 0.8936, 0.0058, 0.7325], ["O", 0.6209, 0.6999, 0.5579], ["O", 0.1295, 0.1428, 0.5746], ["Ti", 0.5, 0.6376, 0.7067], ["Ti", 0.2605, 0.8638, 0.9121], ["O", 0.0281, 0.4741, 0.8952], ["N", 0.6744, 0.9453, 0.6968], ["Ti", 0.5123, 0.8396, 0.8894], ["O", 0.1106, 0.0962, 0.4922], ["O", 0.6365, 0.4834, 0.611], ["O", 0.9355, 0.8178, 0.9591], ["O", 0.1862, 0.453, 0.7537], ["O", 0.2499, 0.5067, 0.9412], ["N", 0.7516, 0.6978, 0.6375], ["Ti", 0.4218, 0.8267, 0.6447], ["O", 0.4511, 0.5078, 0.8954], ["O", 0.9123, 0.3141, 0.6017], ["Ti", 0.8389, 0.1772, 0.5816], ["O", 0.3896, 0.4233, 0.4895], ["O", 0.7602, 0.0446, 0.9389], ["O", 0.2681, 0.2849, 0.5344], ["Ti", 0.3551, 0.6128, 0.5989], ["Ti", 0.3745, 0.1133, 0.7545], ["O", 0.0348, 0.7095, 0.6576], ["Ti", 0.2309, 0.939, 0.6941], ["O", 0.9725, 0.3863, 0.7145], ["Ti", 0.5573, 0.8479, 0.5657], ["O", 0.2467, 0.1298, 0.8679], ["O", 0.7582, 0.3536, 0.6797], ["Ti", 0.7832, 0.7185, 0.5757], ["O", 0.6597, 0.8876, 0.7758], ["O", 0.4817, 0.125, 0.8275], ["O", 0.4061, 0.45, 0.8078], ["O", 0.8149, 0.2552, 0.7678], ["O", 0.3161, 0.8507, 0.9705], ["O", 0.633, 0.3395, 0.8189], ["O", 0.4024, 0.9005, 0.6973], ["O", 0.449, 0.5569, 0.5559], ["O", 0.5123, 0.0395, 0.7504], ["O", 0.8802, 0.5376, 0.6635], ["O", 0.6839, 0.1551, 0.5901], ["Ti", 0.0325, 0.468, 0.7609], ["N", 0.6334, 0.9363, 0.8677], ["Ti", 0.0261, 0.0346, 0.5467], ["O", 0.3184, 0.4513, 0.6], ["O", 0.765, 0.3092, 0.5386], ["N", 0.8483, 0.3687, 0.8496], ["O", 0.7805, 0.5523, 0.5566], ["O", 0.4551, 0.8977, 0.8176], ["O", 0.5244, 0.7423, 0.7514], ["O", 0.1304, 0.7622, 0.9066], ["Ti", 0.6885, 0.8536, 0.6462], ["O", 0.8274, 0.7572, 0.5178], ["O", 0.0061, 0.8023, 0.7917], ["Ti", 0.893, 0.6915, 0.7832], ["O", 0.0961, 0.1496, 0.9727], ["O", 0.4184, 0.3349, 0.9658], ["O", 0.2858, 0.0798, 0.7095], ["Ti", 0.1436, 0.1596, 0.9126], ["O", 0.927, 0.6743, 0.8864], ["O", 0.4105, 0.3015, 0.8738], ["N", 0.8379, 0.7437, 0.7299], ["O", 0.8402, 0.5174, 0.95], ["O", 0.8621, 0.268, 0.9648], ["O", 0.5406, 0.7046, 0.8525], ["Ti", 0.9567, 0.9977, 0.6788], ["Ti", 0.5457, 0.8952, 0.7261], ["O", 0.3368, 0.6931, 0.8087], ["O", 0.2132, 0.6736, 0.5876], ["Ti", 0.9898, 0.7873, 0.5256], ["O", 0.1792, 0.9936, 0.9285], ["O", 0.2136, 0.2948, 0.9197], ["O", 0.2678, 0.8735, 0.6389], ["Ti", 0.06, 0.1583, 0.6282], ["Ti", 0.7182, 0.4981, 0.6588], ["O", 0.1126, 0.0469, 0.6606], ["N", 0.9402, 0.0682, 0.6043], ["O", 0.5461, 0.808, 0.943], ["Ti", 0.3329, 0.4265, 0.752], ["O", 0.8767, 0.5311, 0.7906], ["Ti", 0.9959, 0.4282, 0.645], ["Ti", 0.3996, 0.3883, 0.5443], ["Ti", 0.5901, 0.0044, 0.8151], ["O", 0.0934, 0.6283, 0.9736], ["O", 0.1274, 0.5088, 0.6485], ["O", 0.3147, 0.0143, 0.5677], ["O", 0.6185, 0.5459, 0.698], ["O", 0.0383, 0.6232, 0.7474], ["O", 0.9489, 0.7165, 0.5805], ["O", 0.4527, 0.2246, 0.5622], ["Ti", 0.0016, 0.3456, 0.8599], ["N", 0.0918, 0.8909, 0.5605], ["O", 0.2904, 0.2265, 0.6264], ["O", 0.3864, 0.2688, 0.769], ["Ti", 0.8587, 0.2753, 0.713], ["Ti", 0.25, 0.8697, 0.5682], ["O", 0.7566, 0.1839, 0.8822], ["O", 0.6226, 0.145, 0.4987], ["O", 0.3984, 0.6552, 0.653], ["Ti", 0.0715, 0.6392, 0.6095], ["Ti", 0.6059, 0.2287, 0.5494], ["O", 0.3262, 0.3733, 0.6929], ["O", 0.6523, 0.3578, 0.9291], ["Ti", 0.2966, 0.165, 0.5747], ["O", 0.2875, 0.8245, 0.5169], ["O", 0.7728, 0.7335, 0.8155], ["Ti", 0.7593, 0.2447, 0.8244], ["N", 0.7158, 0.5428, 0.8725], ["Ti", 0.735, 0.485, 0.8193], ["O", 0.8887, 0.1327, 0.529], ["Ti", 0.7331, 0.2271, 0.9395], ["Ti", 0.3448, 0.3798, 0.9203], ["Ti", 0.0886, 0.7803, 0.7437], ["O", 0.624, 0.1722, 0.9807], ["O", 0.5639, 0.3857, 0.5385], ["O", 0.4017, 0.9585, 0.8986], ["O", 0.9587, 0.9312, 0.4995], ["O", 0.7201, 0.8679, 0.5852], ["Ti", 0.4657, 0.3133, 0.8223], ["O", 0.9263, 0.1655, 0.679], ["Ti", 0.9729, 0.8125, 0.9046], ["Ti", 0.8808, 0.7063, 0.6735], ["O", 0.227, 0.5731, 0.8664], ["Ti", 0.6014, 0.5013, 0.915], ["O", 0.4131, 0.7746, 0.5842], ["O", 0.5385, 0.9179, 0.6192], ["O", 0.8961, 0.9287, 0.878], ["O", 0.6207, 0.571, 0.4906], ["Ti", 0.785, 0.8999, 0.7356], ["N", 0.2345, 0.8338, 0.7453], ["O", 0.0652, 0.892, 0.7027], ["O", 0.8587, 0.8788, 0.6619], ["Ti", 0.3748, 0.621, 0.8583], ["O", 0.3934, 0.5566, 0.7316], ["O", 0.6325, 0.5709, 0.788], ["N", 0.0682, 0.6723, 0.4952], ["O", 0.5611, 0.7733, 0.6745], ["Ti", 0.8662, 0.5313, 0.897], ["O", 0.608, 0.5794, 0.9624], ["O", 0.2438, 0.8953, 0.8494], ["Ti", 0.1367, 0.5889, 0.9124], ["Ti", 0.3504, 0.0386, 0.8493], ["O", 0.0975, 0.3043, 0.6504], ["O", 0.2962, 0.0293, 0.7909], ["Ti", 0.8771, 0.4285, 0.5547], ["O", 0.5313, 0.9311, 0.5208], ["O", 0.0216, 0.2011, 0.8814], ["Ti", 0.3111, 0.842, 0.8005], ["Ti", 0.6126, 0.5362, 0.5533], ["O", 0.9925, 0.5029, 0.59], ["O", 0.0502, 0.3741, 0.8074], ["Ti", 0.2483, 0.3703, 0.6466], ["Ti", 0.6204, 0.7186, 0.803], ["O", 0.7294, 0.0825, 0.8173], ["Ti", 0.7672, 0.0166, 0.8811], ["O", 0.3644, 0.74, 0.8953]]}, "structure_after_r2scan": {"lattice_angstrom": [[11.782, 0.0, 0.0], [0.0, 11.782, 0.0], [0.0, 0.0, 31.413]], "sites_fractional": [["Ga", 0.0292, 0.0106, 0.4539], ["In", 0.2224, 0.2377, 0.474], ["Ga", 0.0132, 0.5437, 0.4691], ["In", 0.2308, 0.734, 0.4687], ["Ga", 0.5376, 0.026, 0.4744], ["In", 0.7874, 0.2303, 0.4775], ["Ga", 0.5092, 0.4954, 0.4602], ["In", 0.7256, 0.7134, 0.4681], ["As", 0.1177, 0.387, 0.4258], ["As", 0.3895, 0.132, 0.4303], ["As", 0.1306, 0.8697, 0.4141], ["As", 0.3883, 0.6327, 0.4223], ["As", 0.6315, 0.3572, 0.4248], ["As", 0.8945, 0.1308, 0.4166], ["As", 0.6187, 0.8761, 0.4256], ["As", 0.8797, 0.6265, 0.4179], ["Ga", 0.0087, 0.2634, 0.3743], ["In", 0.2644, 0.0104, 0.3756], ["Ga", 0.9991, 0.7516, 0.3732], ["In", 0.2553, 0.5022, 0.3759], ["Ga", 0.5033, 0.2507, 0.3774], ["In", 0.7503, 0.9981, 0.3753], ["Ga", 0.5007, 0.7563, 0.3753], ["In", 0.7456, 0.4927, 0.3749], ["As", 0.1151, 0.125, 0.3282], ["As", 0.385, 0.375, 0.3282], ["As", 0.1151, 0.625, 0.3282], ["As", 0.385, 0.875, 0.3282], ["As", 0.6151, 0.125, 0.3282], ["As", 0.885, 0.375, 0.3282], ["As", 0.6151, 0.625, 0.3282], ["As", 0.885, 0.875, 0.3282], ["Ga", 0.0, 0.0, 0.2813], ["In", 0.25, 0.25, 0.2813], ["Ga", 0.0, 0.5, 0.2813], ["In", 0.25, 0.75, 0.2813], ["Ga", 0.5, 0.0, 0.2813], ["In", 0.75, 0.25, 0.2813], ["Ga", 0.5, 0.5, 0.2813], ["In", 0.75, 0.75, 0.2813], ["As", 0.1151, 0.375, 0.2344], ["As", 0.385, 0.125, 0.2344], ["As", 0.1151, 0.875, 0.2344], ["As", 0.385, 0.625, 0.2344], ["As", 0.6151, 0.375, 0.2344], ["As", 0.885, 0.125, 0.2344], ["As", 0.6151, 0.875, 0.2344], ["As", 0.885, 0.625, 0.2344], ["Ga", 0.0, 0.25, 0.1875], ["In", 0.25, 0.0, 0.1875], ["Ga", 0.0, 0.75, 0.1875], ["In", 0.25, 0.5, 0.1875], ["Ga", 0.5, 0.25, 0.1875], ["In", 0.75, 0.0, 0.1875], ["Ga", 0.5, 0.75, 0.1875], ["In", 0.75, 0.5, 0.1875], ["As", 0.1151, 0.125, 0.1406], ["As", 0.385, 0.375, 0.1406], ["As", 0.1151, 0.625, 0.1406], ["As", 0.385, 0.875, 0.1406], ["As", 0.6151, 0.125, 0.1406], ["As", 0.885, 0.375, 0.1406], ["As", 0.6151, 0.625, 0.1406], ["As", 0.885, 0.875, 0.1406], ["Ga", 0.001, 0.9942, 0.0954], ["In", 0.2468, 0.2524, 0.0915], ["Ga", 0.9974, 0.4991, 0.0944], ["In", 0.2548, 0.7479, 0.0922], ["Ga", 0.4932, 0.0043, 0.0932], ["In", 0.7532, 0.2472, 0.0945], ["Ga", 0.4982, 0.504, 0.0932], ["In", 0.7434, 0.7565, 0.0932], ["As", 0.0975, 0.3684, 0.0451], ["As", 0.3773, 0.122, 0.043], ["As", 0.1101, 0.8697, 0.0478], ["As", 0.3876, 0.6266, 0.0411], ["As", 0.6179, 0.3778, 0.0504], ["As", 0.8771, 0.1056, 0.05], ["As", 0.5949, 0.8728, 0.0451], ["As", 0.8805, 0.6263, 0.0496], ["Ga", 0.9882, 0.2208, 0.0015], ["In", 0.2236, 0.003, 0.9982], ["Ga", 0.009, 0.7288, 0.0023], ["In", 0.2193, 0.5176, 0.0055], ["Ga", 0.5103, 0.2496, 0.0048], ["In", 0.7173, 0.0112, 0.002], ["Ga", 0.4615, 0.7834, 0.9908], ["In", 0.7429, 0.508, 0.003], ["O", 0.952, 0.4367, 0.5063], ["O", 0.9081, 0.9943, 0.7398], ["O", 0.6263, 0.7033, 0.5587], ["O", 0.1409, 0.1384, 0.5744], ["Ti", 0.5106, 0.6325, 0.707], ["Ti", 0.272, 0.8614, 0.914], ["O", 0.041, 0.4565, 0.8953], ["N", 0.681, 0.9431, 0.699], ["Ti", 0.5241, 0.8345, 0.8909], ["O", 0.1158, 0.0997, 0.4913], ["O", 0.6532, 0.4723, 0.6098], ["O", 0.94, 0.8126, 0.96], ["O", 0.1954, 0.46, 0.7596], ["O", 0.2536, 0.5038, 0.9405], ["N", 0.7628, 0.7086, 0.6365], ["Ti", 0.4302, 0.8242, 0.6461], ["O", 0.4592, 0.5052, 0.8967], ["O", 0.9054, 0.3246, 0.6027], ["Ti", 0.8465, 0.1847, 0.58], ["O", 0.3888, 0.4318, 0.4918], ["O", 0.7687, 0.037, 0.9404], ["O", 0.2764, 0.2823, 0.5355], ["Ti", 0.3597, 0.612, 0.6011], ["Ti", 0.3817, 0.1083, 0.7557], ["O", 0.0337, 0.7022, 0.6581], ["Ti", 0.2396, 0.9331, 0.6955], ["O", 0.9809, 0.381, 0.7149], ["Ti", 0.5614, 0.8502, 0.5667], ["O", 0.2579, 0.1264, 0.8711], ["O", 0.7605, 0.3325, 0.6833], ["Ti", 0.7884, 0.7267, 0.5748], ["O", 0.6687, 0.8805, 0.7775], ["O", 0.4941, 0.1213, 0.8307], ["O", 0.4134, 0.4439, 0.8097], ["O", 0.8274, 0.2498, 0.7704], ["O", 0.3259, 0.8488, 0.9729], ["O", 0.6426, 0.3345, 0.8216], ["O", 0.4098, 0.8957, 0.6993], ["O", 0.4582, 0.5566, 0.5599], ["O", 0.5192, 0.0321, 0.7536], ["O", 0.8751, 0.5281, 0.665], ["O", 0.6931, 0.1599, 0.5891], ["Ti", 0.0384, 0.46, 0.7622], ["N", 0.6433, 0.9313, 0.8692], ["Ti", 0.0324, 0.041, 0.5443], ["O", 0.3233, 0.4502, 0.602], ["O", 0.7672, 0.3171, 0.5375], ["N", 0.858, 0.3592, 0.8524], ["O", 0.786, 0.5604, 0.555], ["O", 0.4659, 0.8937, 0.8207], ["O", 0.5355, 0.7347, 0.7524], ["O", 0.1396, 0.763, 0.9096], ["Ti", 0.6947, 0.8556, 0.647], ["O", 0.8328, 0.7647, 0.5174], ["O", 0.0176, 0.79, 0.7935], ["Ti", 0.9038, 0.6827, 0.7837], ["O", 0.1037, 0.1428, 0.9756], ["O", 0.4275, 0.3388, 0.9679], ["O", 0.2911, 0.0749, 0.7117], ["Ti", 0.1537, 0.1535, 0.9158], ["O", 0.9572, 0.6534, 0.8919], ["O", 0.4178, 0.2984, 0.8757], ["N", 0.8381, 0.7355, 0.7317], ["O", 0.8546, 0.4975, 0.9521], ["O", 0.8682, 0.2592, 0.9659], ["O", 0.5528, 0.6995, 0.8541], ["Ti", 0.9686, 0.9918, 0.6861], ["Ti", 0.5534, 0.889, 0.7279], ["O", 0.3501, 0.6898, 0.8107], ["O", 0.2187, 0.6763, 0.589], ["Ti", 0.9968, 0.7927, 0.525], ["O", 0.1921, 0.9907, 0.9313], ["O", 0.2245, 0.2873, 0.9243], ["O", 0.2753, 0.8685, 0.6411], ["Ti", 0.0729, 0.1481, 0.6279], ["Ti", 0.7231, 0.472, 0.6602], ["O", 0.1201, 0.0364, 0.6621], ["N", 0.9487, 0.076, 0.602], ["O", 0.5566, 0.8036, 0.9447], ["Ti", 0.3388, 0.4218, 0.7542], ["O", 0.8913, 0.5218, 0.7931], ["Ti", 0.0001, 0.4271, 0.6446], ["Ti", 0.404, 0.3901, 0.5457], ["Ti", 0.5999, 0.0009, 0.8161], ["O", 0.0981, 0.6227, 0.9743], ["O", 0.1326, 0.5041, 0.6486], ["O", 0.3267, 0.0115, 0.5705], ["O", 0.6294, 0.5415, 0.697], ["O", 0.0408, 0.6163, 0.7464], ["O", 0.9561, 0.7228, 0.5794], ["O", 0.4605, 0.2296, 0.5656], ["Ti", 0.0127, 0.3325, 0.8597], ["N", 0.1004, 0.8958, 0.5588], ["O", 0.2918, 0.2212, 0.6281], ["O", 0.3936, 0.2634, 0.7712], ["Ti", 0.8702, 0.2658, 0.7158], ["Ti", 0.2564, 0.8684, 0.5683], ["O", 0.7635, 0.1753, 0.8838], ["O", 0.6255, 0.1482, 0.4991], ["O", 0.4055, 0.6522, 0.655], ["Ti", 0.0735, 0.6418, 0.6084], ["Ti", 0.6112, 0.233, 0.5492], ["O", 0.317, 0.3669, 0.6957], ["O", 0.6594, 0.3517, 0.9304], ["Ti", 0.3076, 0.1624, 0.576], ["O", 0.2994, 0.823, 0.5177], ["O", 0.7856, 0.7235, 0.8176], ["Ti", 0.768, 0.2381, 0.8267], ["N", 0.7304, 0.5361, 0.8745], ["Ti", 0.7467, 0.4787, 0.8212], ["O", 0.8981, 0.1458, 0.5272], ["Ti", 0.7394, 0.2196, 0.9408], ["Ti", 0.3511, 0.3778, 0.9221], ["Ti", 0.1029, 0.7694, 0.7459], ["O", 0.6295, 0.1651, 0.982], ["O", 0.5663, 0.3886, 0.5368], ["O", 0.4136, 0.9541, 0.9009], ["O", 0.9614, 0.9381, 0.4999], ["O", 0.7236, 0.8742, 0.5855], ["Ti", 0.474, 0.3082, 0.8243], ["O", 0.9375, 0.1542, 0.6833], ["Ti", 0.9816, 0.8031, 0.9063], ["Ti", 0.8816, 0.697, 0.6754], ["O", 0.2299, 0.5765, 0.8673], ["Ti", 0.6106, 0.4948, 0.9155], ["O", 0.4202, 0.7727, 0.5863], ["O", 0.5438, 0.9182, 0.6212], ["O", 0.9038, 0.9163, 0.8791], ["O", 0.622, 0.5741, 0.4917], ["Ti", 0.793, 0.8934, 0.737], ["N", 0.2472, 0.8268, 0.7483], ["O", 0.0783, 0.8816, 0.706], ["O", 0.8674, 0.8816, 0.6682], ["Ti", 0.3814, 0.6178, 0.8607], ["O", 0.41, 0.5449, 0.7324], ["O", 0.6431, 0.5629, 0.7904], ["N", 0.0743, 0.6755, 0.496], ["O", 0.5699, 0.7711, 0.6753], ["Ti", 0.88, 0.5122, 0.8991], ["O", 0.6205, 0.5737, 0.9624], ["O", 0.255, 0.8926, 0.8522], ["Ti", 0.1346, 0.5887, 0.9118], ["Ti", 0.3617, 0.0363, 0.8519], ["O", 0.0968, 0.3002, 0.6473], ["O", 0.3068, 0.0265, 0.7937], ["Ti", 0.8784, 0.4342, 0.5546], ["O", 0.5367, 0.9351, 0.5222], ["O", 0.0313, 0.1915, 0.8839], ["Ti", 0.3229, 0.8384, 0.803], ["Ti", 0.6199, 0.538, 0.5529], ["O", 0.9949, 0.5081, 0.5908], ["O", 0.0558, 0.3563, 0.8058], ["Ti", 0.2488, 0.3663, 0.6471], ["Ti", 0.6323, 0.7116, 0.8044], ["O", 0.7385, 0.076, 0.8183], ["Ti", 0.7776, 0.0092, 0.8827], ["O", 0.3748, 0.7359, 0.8979]]}, "definitions": "The barrier for holes is the channel's valence edge less the insulator's, and that for electrons is the insulator's conduction edge less the channel's. By our own rule, the glass's valence edge passes over one filled level for every 20 anions, which in oxides usually puts it 0.2 to 0.7 eV under the highest, and with nitrogen can put it further. Its conduction edge passes over up to as many empty levels that are spread over fewer than ten atoms.", "run_times": ["r²SCAN and HSE06 on the channel's crystal in our DFT code (8 atoms): 279 s on 16 vCPUs (AMD EPYC).", "melt, quench and vibrations of the glass with PET-MAD, 6 runs (105 atoms): 2,280 to 2,873 s each on 4 vCPUs (AMD EPYC).", "r²SCAN relaxation of the glass in our DFT code, 6 runs (105 atoms): 161 to 489 s each on 16 vCPUs (AMD EPYC).", "levels of the glass in our DFT code, once with HSE06 and twice with dielectric-dependent PBE0, 6 runs (105 atoms): 326 to 529 s each on 16 vCPUs (AMD EPYC, Intel Xeon).", "melt and quench of the insulator on the channel with PET-MAD, 10 runs (245 atoms): 567 to 1,699 s each on 16 vCPUs (AMD EPYC, Intel Xeon).", "r²SCAN relaxation of the stack in our DFT code, 10 runs (245 atoms): 307 to 606 s each on 16 vCPUs (AMD EPYC, Intel Xeon)."]}